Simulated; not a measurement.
{"formula": "Hf7ZrO16", "space_group": "P-1", "property": "point defect", "of": {"defect": "interstitial Hf"}, "method": {"name": "r²SCAN supercell at one k-point, searched from several starting structures in PBEsol, corrected for its size, and set against HSE06's band edges", "program": "VASP 6.6.1, with our DFT code for the band edges and the permittivity, and pydefect 0.10.1 for the correction", "known_error": "This sort of defect wasn't checked systematically, but donors' levels deeper than 0.1 eV were 0.4 eV from measured ones on average, and anion vacancies' 0.6 eV; formation energies were 0.5 eV off for Schottky and Frenkel pairs, nearly all in halides, and a like calculation of neutral oxygen vacancies was 0.8 eV off."}, "notes": ["Charges from +4 to 0 were calculated, in a supercell of 96 atoms whose images lie 10.2 Å apart. There, at one mean-value k-point, away from Γ, VASP relaxed eleven defect structures with PBEsol, and then, with r²SCAN, the best at each charge that the defect held. A relaxation stops, often at its first step in the second functional, once it is predicted to gain under 4 meV more in the first or 8 meV in the second, and that gain is counted. One that runs out of steps may have up to 50 meV left. The size correction (after Kumagai and Oba) uses a static permittivity of 15 to 20 by axis.", "The remaining notes are on the crystal's structure and ground state.", "The gap in r²SCAN is typically 20 to 30% too narrow, by our tests."], "caution": "Some of these results are doubtful; see the notes after them.", "structure": {"cell": {"a": 8.501, "b": 8.502, "c": 9.49, "alpha": 110.88, "beta": 108.04, "gamma": 104.81}, "sites": [["Hf", "2i", 0.1248, 0.1172, 0.284], ["Hf", "2i", 0.1249, 0.6171, 0.784], ["Hf", "2i", 0.1667, 0.4087, 0.0337], ["Hf", "2i", 0.166, 0.9085, 0.5341], ["Hf", "2i", 0.3331, 0.091, 0.9659], ["Hf", "2i", 0.3327, 0.59, 0.4655], ["Hf", "2i", 0.375, 0.3833, 0.7161], ["Zr", "2i", 0.3758, 0.8832, 0.2169], ["O", "2i", 0.0886, 0.1317, 0.887], ["O", "2i", 0.0887, 0.6315, 0.387], ["O", "2i", 0.1094, 0.6458, 0.0139], ["O", "2i", 0.1103, 0.1475, 0.5154], ["O", "2i", 0.1317, 0.345, 0.2349], ["O", "2i", 0.1318, 0.8452, 0.7348], ["O", "2i", 0.2442, 0.9525, 0.3635], ["O", "2i", 0.2447, 0.4518, 0.8629], ["O", "2i", 0.2551, 0.0494, 0.1371], ["O", "2i", 0.2552, 0.5479, 0.637], ["O", "2i", 0.3667, 0.1546, 0.7648], ["O", "2i", 0.3678, 0.6529, 0.2649], ["O", "2i", 0.3896, 0.3528, 0.4847], ["O", "2i", 0.3895, 0.8528, 0.9837], ["O", "2i", 0.4098, 0.8668, 0.612], ["O", "2i", 0.4113, 0.368, 0.1122]], "relaxed_in": "r²SCAN", "starting_structure": "an ordered model of a disordered alloy, made by putting other elements into a structure from the Materials Project or the Crystallography Open Database and relaxing it with the learned potential PET-OMat"}, "values": {"host_band_gap_eV": 5.58, "stable_charges": [4, 3, 2, 1, 0], "further_charges_may_be_stable": true, "transition_levels": [{"charges": "+4/+3", "above_valence_band_eV": 3.28, "below_conduction_band_eV": 2.31}, {"charges": "+3/+2", "above_valence_band_eV": 3.85, "below_conduction_band_eV": 1.73}, {"charges": "+2/+1", "above_valence_band_eV": 4.22, "below_conduction_band_eV": 1.37}, {"charges": "+1/0", "above_valence_band_eV": 4.51, "below_conduction_band_eV": 1.08}], "formation_energy_with_fermi_level_at_valence_band_top_eV": {"+4": -10.19, "+3": -6.92, "+2": -3.06, "+1": 1.15, "0": 5.66}, "formation_energy_with_fermi_level_in_mid_gap_eV": 0.98, "growth_for_these_energies": {"favours_the_defect": "most", "chemical_potentials_from_elements_at_0_K_eV": {"Hf": -0.57}, "in_equilibrium_with": ["solid HfO₂ from the Materials Project", "solid ZrO₂ from the Materials Project", "solid ZrO (structure by analogy)"]}, "opposite_growth": {"chemical_potentials_from_elements_at_0_K_eV": {"Hf": -9.21}, "in_equilibrium_with": ["O₂ gas at 1000 K and 1 bar", "solid HfO₂ from the Materials Project"], "adds_to_formation_energy_eV": 8.63}, "unpaired_electrons": {"+4": 0, "+3": 1, "+2": 0, "+1": 1, "0": 0}, "capture_of_a_carrier": {"charge_before": 3, "captures": "hole", "zero_phonon_line_eV": 3.28, "relaxation_energy_eV": 0.81, "mean_phonon_energy_meV": 73, "huang_rhys_factor": 11.2, "classical_barrier_to_nonradiative_capture_eV": 1.88, "emission_peak_if_radiative_eV": 2.47, "emission_width_at_300_K_eV": 0.61}}, "ground_state": {"method": "r²SCAN", "program": "our DFT code", "energy_above_hull_meV_per_atom": 0, "magnetic_order": "none"}, "notes_on_the_results": {"notes": ["Aligned by the mean electrostatic potential, HSE06's valence-band top lies 0.69 eV below r²SCAN's, and its conduction-band bottom 0.43 eV above r²SCAN's, whose gap is 4.46 eV with the supercell's settings. These values leave out spin–orbit coupling, which hardly changes the ground state's gap. Unless it is said below, a deep level stays put while those edges move, so its depth changes by that edge's shift.", "At a charge of +4, it has 6 O at 1.97 to 2.26 Å. At a charge of +3, with one unpaired electron and 78% of the atoms' spin on two Hf, it has 7 O at 2.02 to 2.41 Å. At a charge of +2, it has 7 O at 2.10 to 2.43 Å and 1 Hf at 2.54 Å. At a charge of +1, with one unpaired electron and 65% of the atoms' spin on two Hf, it has 7 O at 2.10 to 2.45 Å and 1 Hf at 2.56 Å. At a charge of 0, it has 5 O at 2.09 to 2.28 Å.", "From its element at 0 K, whatever else that would form, it costs 0.57 eV less.", "At a charge of +3 the defect can capture a hole from the valence-band top, which frees 3.28 eV. The atoms then move, by 1.8 amu^½ Å in mass-weighted distance, and give 0.81 eV to phonons, so the emission peaks at 2.47 eV. Of that relaxation, 0.36 eV is the correction for the cell's size, mostly for the ions' polarisation beyond it. The motion and its forces are only those within the cell. By the forces that set off that motion, the phonons' mean energy is 73 meV, and so the Huang–Rhys factor is 11. That makes the band 0.57 eV wide at half its height in the cold, and 0.61 eV at 300 K. The two states' parabolas cross 1.9 eV up, which is the classical barrier to capture without light. Any error in HSE06's gap passes into these energies. Stiff modes rule the phonons' mean energy, so the Huang–Rhys factor is a lower bound. This isn't the light of a transition within Hf's own d or f shells, which wasn't calculated. The hole is taken from its band's edge, though by this method it first traps itself in this crystal, by 0.40 eV, which would lower the zero-phonon line by as much. In our tests in GaN, this method's emission peaks were 0.15 to 0.9 eV too low.", "Where Hf has a partly filled d or f shell, its levels are less sure, since r²SCAN misplaces such a shell. No run was made at a negative charge, since the search stops where PBEsol shows no level of the defect's own for more electrons, so such a state isn't ruled out.", "O₂ is taken as no richer than at 1000 K and 1 bar, and all else is at 0 K. With the Fermi level less than 2.55 eV above the valence-band top its energy is below zero, so it would form until it had pushed the Fermi level back.", "The size correction reaches 2.0 eV, so the energy at a charge of +4 is less sure. Each charge's spin was chosen at a k-point that splits degenerate levels, and in PBEsol unless another came close there, so a higher one may be the true one. Only its likeliest places were calculated, so a lower one may have been missed. Only the nearest neighbours are listed, so longer bonds may be left out. HSE06 often makes so wide a gap too narrow, by a few tenths of an eV or, in the widest, by over 2 eV, so levels may lie further from one edge or both than is given, and one just inside the true gap may be missed. The edges' error also passes into the formation energies of charged states, and of those with a shallow or localised carrier."]}, "run_times": {"this_property": ["Our DFT code, r²SCAN single point (48 atoms, 3×3×3 k-mesh): 46 s on 4 vCPUs (Intel Xeon 6975P-C).", "Our DFT code, HSE06 single point with band energies (48 atoms, 12 k-points, bands at 3 k-points): 4.9 min on 32 vCPUs (AMD EPYC).", "Our DFT code, r²SCAN single point with band energies (48 atoms, 36 k-points, bands at 4 k-points): 65 s on 4 vCPUs (Intel Xeon 6975P-C).", "Our DFT code, r²SCAN DFPT Γ-point phonons, permittivity and Born charges with their ground state (48 atoms, 3×3×3 k-mesh, further k-points of its own for the field's response): 13 s on one H100 GPU.", "pydefect, finite-size charge corrections, 15 runs: 2 to 3 s each on 4 vCPUs (Intel Xeon), summing to 31 s.", "Its runs, timed or not, include those on the perfect crystal, and any on an element, but not those behind its hull of competing phases."]}}